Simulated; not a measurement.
{"film": "amorphous InGaZnO₄", "defect": "one added H", "method": "Plane-wave PAW DFT in VASP 6.6.1, with the potentials In_d, Ga_d_GW, Zn, O and H, at 450 eV, in a periodic amorphous cell of about 72 metal atoms, made self-consistent at the one k-point (¼, ¼, ¼). Each run begins with a rough one in PBEsol, which in a charged cell gives a BRMIX warning, as it starts from neutral atoms. Every run is a single point at a structure that r²SCAN relaxed in our DFT code, in a cell that a learned potential had quenched. A defect's structure is a minimum from a search about one site. It needn't be the lowest there, nor its charge the stable one. The cell has one defect for about 100 O, and a uniform background cancels any charge. Its O are matched to the perfect film's by the least movement, which also names any vacant site, and a distance from the defect is from the nearest of that site and its H. The O K edge is the absorption of X-rays by one O's 1s electron, in the dipole approximation, as the mean of three polarisations. The cell is made self-consistent, without spin, with a whole 1s electron or half of one taken from that O and from the cell, in the meta-GGA r²SCAN or LAK. With that density held, the empty levels are found at four special k-points. A line's energy is its level, plus the cost in total energy of the whole hole in the same functional, plus one constant for each method, which puts crystalline ZnO's highest peak at 537.6 eV, the median of seven published spectra, which span 1.1 eV. Lines are Gaussians, 1 eV wide at half height, and there are no vibrations or excitations of a second electron. Everything is for 528 to 548 eV. The edge is where the cross-section first reaches 0.25 Mb, the mean energy is weighted by it, and a peak is a maximum that stands out by 3% of the highest. An initial-state shift is the depth of r²SCAN's 1s level with no hole, less the mean in the perfect cell. For that, the levels of the half of the atoms that lie furthest from the defect are aligned with the perfect cell's. The O is the hydroxyl's, or at a vacancy the one within 4 Å whose level the vacancy changes most, up or down. It's compared with the O at the same site of the perfect film. A film's spectrum would be the mean over all its O. The initial-state shifts aren't corrected for the charged defect's periodic images or background. In, Ga and Zn count as bonded to O within 2.65, 2.35 and 2.5 Å, and to H within 2.45, 2.2 and 2.25, and H to O within 1.3.", "film's_making": "The film is modelled by 8 cubic, periodic and stoichiometric cells of 168 atoms, with no surface and no hydrogen of their own. A learned potential cooled each from a melt, at 10 K/ps from 1,900 to 700 K, at no pressure. r²SCAN relaxed the cells to zero pressure, though a cube keeps a shear stress of about 1 GPa, and aged them: it put a vacancy (neutral, and +2) or a proton at each O, or a hydride beside each metal atom, relaxed, undid that and relaxed again, and kept any form that was over 0.04 eV lower with no O–O or metal–metal bond. A wider search can still find lower ones. A sputtered or ALD film isn't made so, and its structure may differ.", "known_errors": "At three sites in r²SCAN with a whole hole, a 3×3×3 mesh in place of the four k-points changed the cross-section by 1% on average, and moved the edge and peaks by at most 0.1 eV, though a faint peak can come or go. No larger cell was tried, and no second code has repeated a spectrum.", "lab_check": "Six measured peaks of crystalline β-Ga₂O₃, In₂O₃ and Mg(OH)₂ were compared with our nearest ones. On the scale that we had fixed beforehand, from the highest peaks of ZnO and MgO, r²SCAN's with a whole hole were 1.0 eV off on average, or 30% of the peaks' spacing, which misses our bar of 15%. That matched different peaks of MgO, so after seeing the spectra we set the scale here on ZnO alone. On it the miss is 0.5 eV (15%) with a whole hole in either functional, which is no fresh test. Half a hole does as well on the oxides, but gives no separate first peak in the hydroxide. The heights weren't checked, and we found no measured spectrum of a film like these or of a defect.", "series": "O K edges: added H atoms in amorphous InGaZnO₄", "cell": {"name": "cell 4, site 162", "atoms_with_no_defect": "In24 Ga24 Zn24 O96", "side_Å": 12.96, "film's_density_g/cm³": 5.84}, "charge": "+1", "hydrogen_is": "a hydroxyl", "atoms_within_4_Å_of_the_defect_or_described_below,_by_their_numbers_in_this_cell,_xyz_in_Å": "H 168: 0.00 0.00 0.00; O 164: -0.31 0.92 0.12; O 112: 0.62 -1.08 -1.31; In 5: -0.85 0.15 -2.17; O 159: 2.15 0.02 0.95; Ga 39: 1.43 1.90 0.39; In 7: -0.85 0.66 2.28; Ga 27: 2.37 -0.54 -0.85; O 157: -0.46 -1.39 2.33; O 73: -2.57 -0.20 -1.07; Ga 26: 0.42 -2.78 -0.66; O 114: 2.33 1.26 -1.26; O 79: -1.33 -2.89 -0.01; O 158: 0.78 2.14 2.23; Ga 42: -2.91 1.40 -0.23; In 6: 1.65 -1.57 2.41; O 162: 1.83 -2.78 0.55; O 123: -2.69 1.35 1.59; O 138: 0.84 3.53 -0.35; O 126: 0.10 1.60 -3.30; Ga 41: -1.48 -2.96 1.94; O 77: -2.33 2.80 -1.27; In 4: -3.31 -2.15 -0.43", "O": "atom 164", "is": "a hydroxyl's O", "neighbours_(and_how_many_O_each_metal_has)": "Ga at 2.02 Å (6 O), In at 2.23 Å (5 O), In at 2.48 Å (5 O); H at 0.981 Å", "from_the_defect_Å": 0.98, "in_the_perfect_film": "Ga at 1.93 Å (6 O), In at 2.16 Å (5 O), In at 2.19 Å (5 O)", "moved_from_there_Å": 0.23, "initial-state_shift_in_r²SCAN_eV": 0.73, "of_which_the_change_from_the_perfect_film_eV": 1.38, "absorption_in_the_perfect_film": {"cross-section_in_Mb_at_every_0.5_eV_from_528_eV": {"r²SCAN, whole hole": "0.00 0.00 0.00 0.00 0.01 0.04 0.11 0.26 0.47 0.67 0.68 0.60 0.76 1.01 0.88 0.68 0.56 0.53 0.54 0.61 0.81 0.93 0.94 0.91 0.83 0.72 0.60 0.49 0.41 0.35 0.34 0.32 0.30 0.27 0.25 0.25 0.23 0.23 0.24 0.27 0.29", "r²SCAN, half a hole": "0.00 0.00 0.00 0.01 0.03 0.07 0.15 0.29 0.50 0.70 0.68 0.59 0.75 0.97 0.98 0.79 0.63 0.58 0.58 0.73 0.92 1.02 1.09 1.12 1.09 0.99 0.82 0.68 0.58 0.53 0.46 0.41 0.37 0.33 0.31 0.28 0.27 0.27 0.29 0.31 0.33", "LAK, whole hole": "0.00 0.00 0.00 0.00 0.01 0.04 0.12 0.27 0.47 0.65 0.66 0.58 0.75 0.99 0.89 0.68 0.54 0.51 0.52 0.59 0.77 0.87 0.88 0.86 0.79 0.70 0.60 0.49 0.42 0.36 0.34 0.31 0.29 0.27 0.25 0.25 0.23 0.23 0.25 0.27 0.29"}, "peaks_in_eV_(and_Mb)": {"r²SCAN, whole hole": "532.8 (0.71), 534.5 (1.01), 538.8 (0.94)", "r²SCAN, half a hole": "532.7 (0.72), 534.8 (1.00), 539.5 (1.12)", "LAK, whole hole": "532.7 (0.68), 534.6 (1.00), 539.0 (0.88)"}, "edge_eV": {"r²SCAN, whole hole": 531.48, "r²SCAN, half a hole": 531.37, "LAK, whole hole": 531.45}, "mean_energy_eV": {"r²SCAN, whole hole": 538.26, "r²SCAN, half a hole": 538.53, "LAK, whole hole": 538.26}}, "absorption_with_the_defect": {"cross-section_in_Mb_at_every_0.5_eV_from_528_eV": {"r²SCAN, whole hole": "0.00 0.00 0.00 0.00 0.00 0.00 0.00 0.00 0.01 0.03 0.11 0.28 0.49 0.60 0.55 0.65 1.30 1.81 1.34 0.80 0.65 0.65 0.72 0.90 1.16 1.11 0.90 0.78 0.70 0.62 0.50 0.41 0.36 0.32 0.31 0.31 0.29 0.26 0.25 0.24 0.23", "r²SCAN, half a hole": "0.00 0.00 0.00 0.00 0.00 0.00 0.00 0.01 0.02 0.06 0.14 0.28 0.47 0.58 0.45 0.40 0.62 1.03 1.25 1.10 0.88 0.74 0.74 1.02 1.29 1.33 1.27 1.17 1.07 0.94 0.75 0.65 0.57 0.49 0.44 0.40 0.37 0.34 0.32 0.27 0.26", "LAK, whole hole": "0.00 0.00 0.00 0.00 0.00 0.00 0.00 0.00 0.01 0.03 0.10 0.24 0.44 0.59 0.59 0.66 1.27 1.78 1.37 0.82 0.64 0.63 0.68 0.80 1.03 1.07 0.89 0.78 0.70 0.64 0.55 0.44 0.38 0.34 0.31 0.30 0.29 0.27 0.25 0.24 0.23"}, "peaks_in_eV_(and_Mb)": {"r²SCAN, whole hole": "534.5 (0.60), 536.5 (1.81), 540.2 (1.18)", "r²SCAN, half a hole": "534.4 (0.58), 537.0 (1.25), 540.3 (1.34)", "LAK, whole hole": "536.5 (1.78), 540.3 (1.09)"}, "edge_eV": {"r²SCAN, whole hole": 533.44, "r²SCAN, half a hole": 533.42, "LAK, whole hole": 533.53}, "mean_energy_eV": {"r²SCAN, whole hole": 539.33, "r²SCAN, half a hole": 540.06, "LAK, whole hole": 539.37}}, "change_from_the_perfect_film_eV": {"edge": {"r²SCAN, whole hole": 1.96, "r²SCAN, half a hole": 2.05, "LAK, whole hole": 2.08}, "mean energy": {"r²SCAN, whole hole": 1.07, "r²SCAN, half a hole": 1.53, "LAK, whole hole": 1.11}}, "run_times": ["r²SCAN ground state, with core levels and field gradients, in VASP, 2 runs (168 to 169 atoms): 470 to 1,881 s each on 16 vCPUs (Intel Xeon).", "r²SCAN single point with a core hole, and its absorption at that density, in VASP, 2 runs (168 to 169 atoms): 2,116 to 2,224 s each on 16 vCPUs (AMD EPYC, Intel Xeon).", "r²SCAN single point with half a core hole, and its absorption at that density, in VASP, 2 runs (168 to 169 atoms): 1,807 to 2,537 s each on 16 vCPUs (AMD EPYC, Intel Xeon).", "LAK single point with a core hole, and its absorption at that density, in VASP, 2 runs (168 to 169 atoms): 1,567 to 2,786 s each on 16 vCPUs (AMD EPYC, Intel Xeon).", "LAK ground state, with core levels and field gradients, in VASP, 2 runs (168 to 169 atoms): 802 to 911 s each on 16 vCPUs (AMD EPYC)."]}